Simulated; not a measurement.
{"formula": "CsPb2Cl5", "space_group": "I4/mcm", "property": "dielectric response", "method": {"name": "r²SCAN perturbation theory for the field, and r²SCAN+rVV10 finite displacements for the vibrations, at 0 K", "program": "dft", "known_error": "In our tests of r²SCAN on salts of Pb or Bi, without spin–orbit coupling, the static permittivity was typically 17% from the measured one and up to 68% (12 crystals), and no electronic permittivity under 10 was compared with a measurement."}, "notes": ["The indices and the reflectance, at normal incidence, hold well below the gap and above the vibrations, and the polarisability is by Clausius and Mossotti's relation. A single permittivity is a mean over directions, and the single index and the reflectance follow from the mean electronic permittivity. The principal indices are listed lowest first, and the birefringence is their spread.", "Tensors have x along a and y in the plane of a and b, and a Born tensor is that of the atom at its site's listed position, with a row for each direction of the field. An element's sites are numbered in the structure's order.", "The listed frequencies are harmonic, at Γ and transverse, with each degenerate set given once. Stability away from Γ wasn't calculated.", "The remaining notes are on the crystal's structure and ground state.", "Without spin–orbit coupling, the gap in r²SCAN+rVV10 of a halide of Tl or Pb is typically about 10% too narrow.", "With spin–orbit coupling a gap in r²SCAN+rVV10 is usually too narrow, so it needn't be nearer the real one than the gap without."], "structure": {"cell": {"a": 8.083, "c": 14.506}, "sites": [["Cs", "4a", 0, 0, 0.25], ["Pb", "8h", 0.1651, 0.6651, 0], ["Cl", "4c", 0, 0, 0], ["Cl", "16l", 0.1537, 0.6537, 0.3725]], "relaxed_in": "r²SCAN+rVV10", "starting_structure": "a measured one from the Crystallography Open Database"}, "values": {"static_permittivity": 24.6, "electronic_permittivity": 3.78, "ionic_permittivity": 20.9, "refractive_index": 1.94, "principal_refractive_indices": [1.787, 2.018, 2.018], "birefringence": 0.231, "reflectance_below_the_gap": 0.103, "electronic_polarisability_Å3_per_formula_unit": 27.2, "static_permittivity_tensor": [[33.8, 0, 0], [0, 33.8, 0], [0, 0, 6.3]], "electronic_permittivity_tensor": [[4.07, 0, 0], [0, 4.07, 0], [0, 0, 3.2]], "born_charges_e": [{"site": "Cs", "mean": 1.38, "tensor": [[1.23, 0, 0], [0, 1.23, 0], [0, 0, 1.68]]}, {"site": "Pb", "mean": 3.27, "tensor": [[3.87, 0.13, 0], [0.13, 3.87, 0], [0, 0, 2.07]]}, {"site": "Cl1", "mean": -1.82, "tensor": [[-2.42, 0.11, 0], [-0.11, -2.42, 0], [0, 0, -0.63]]}, {"site": "Cl2", "mean": -1.52, "tensor": [[-1.64, -0.23, -0.11], [-0.23, -1.64, -0.11], [-0.03, -0.03, -1.3]]}], "infrared_active_frequencies_cm-1": [40, 60, 73, 86, 116, 120, 133, 148, 170, 200, 206], "permittivity_that_each_adds": [10.1, 2.19, 0.29, 7.05, 0.34, 0.01, 0.58, 0.06, 0.05, 0.16, 0.08], "other_optical_frequencies_cm-1": [32, 40, 40, 53, 62, 63, 82, 85, 86, 97, 105, 117, 119, 123, 124, 124, 143, 160, 170, 176, 203, 220], "highest_polar_longitudinal_frequency_cm-1": 221}, "ground_state": {"method": "r²SCAN+rVV10", "program": "dft", "energy_above_hull_meV_per_atom": 0, "magnetic_order": "none"}, "notes_on_the_results": {"notes": ["Of the 20.9 that the ions add to the mean permittivity, 10.1 comes from the vibration at 40 cm⁻¹ (kinetic energy 48% Cs, 36% Pb and 15% Cl), 7.05 from that at 86 cm⁻¹ (60% Cl and 32% Cs) and 2.19 from that at 60 cm⁻¹ (90% Pb and 10% Cl). The polar vibrations' mean frequency, weighted by what each adds and taken over inverse squares, is 51 cm⁻¹.", "The lowest optical vibration's kinetic energy is 73% Pb and 21% Cs, and the highest one's 89% Cl and 11% Pb.", "The structure's symmetry forbids piezoelectricity."]}, "run_times": {"this_property": ["r²SCAN+rVV10 finite-difference Γ-point phonons with their ground state (16 atoms, 3×3×3 k-mesh): 33 s on 16 vCPUs (AMD EPYC).", "r²SCAN DFPT permittivity and Born charges with their ground state (16 atoms, 3×3×3 k-mesh, further k-points of its own for the field's response): 16 s on 16 vCPUs (AMD EPYC).", "Together these used 13 vCPU-minutes."]}}